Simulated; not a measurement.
{"kind": "the pinning of a ferroelectric domain wall by a point defect", "material": "LiNbO₃", "phase": "the lithium niobate structure (R3c, on hexagonal axes), whose non-polar parent is R-3c", "condition": "on its own relaxed lattice", "wall": "180° wall on (11-20), the Y wall", "defect": "V in place of Nb, neutral", "site": "at (0, 0, 0) of the non-polar parent's rhombohedral cell", "method": "Plane-wave PAW DFT at 0 K, with no applied field and no zero-point energy, in our DFT code, whose builds are named with the runs below. The main method is r²SCAN+rVV10, on whose forces the structures were relaxed. The periodic cell has 220 sites and two walls, and is 28 Å long. Its vectors are held at the clean cell's, midway through a step. The defect repeats every 8.9 Å along the wall, one to 82 Å², and every energy is for that area. One wall was put at 4 places, 2.6 Å apart. At each, the defect began on its own site, wherever the switching had carried that, and its diffusion wasn't searched. Deep in a domain the defect lies 9.0 Å or more from either wall. Each time DFT relaxed it, the learned potential PET-MAD then relaxed 11 shaken copies, and DFT tried the lowest other forms that it found, and those from the wall's other places, if any. A wall's stated distance leaves out any slide or lean of under a fifth of a step. At its lowest place, the host's moves and any empty site count from a clean cell whose wall lies only about there, which can shift them by 0.1 Å or more. A climbing elastic band joins each place to the next. It began on the clean wall's path, and on another too where PET-MAD found a lower one from other orders of the moving rows. The values in r²SCAN, PBEsol, LDA and HSE06 are single points on the main method's structures, stretched to each one's own lattice, which tend to agree better than separate relaxations would. A step has separate humps for Li's and Nb's crossings, and the LDA's higher one can differ from the main method's, so no barrier is given in the LDA, and its energies at the bands' tops may lie under its own tops. Our DFT code's energies are on a shifted 2×2×1 k-mesh, at a cutoff of 540 eV (510 in HSE06). Its search for lower electronic states was on for each of those points, which were closed shells, without spin.", "numerical_checks": "For 55 cases in AlN, GaN and ZnO, a cell of 1.5 or 2 times the area, with longer columns, changed 54 bindings by 0.012 eV on average (7% of their mean size, and 0.15 eV at most, though some under 0.04 eV rose by half or more), and one by 0.22 eV, or 46% (GaN's N vacancy with a charge of +3, which took another form in the wider cell). But the barrier through the defect, less the clean wall's, fell in 46 of the 47 that have one, on average by about 100% of its mean size, and in nine enough to change its sign. For three defects in PbTiO₃, at 2.25 times the area, those two changes were 27% and 87%. For six at HfO₂'s Pbca wall, at twice the area, they were 7% and 104%, and for a charged vacancy the second changed sign. At another of HfO₂'s (010) walls three bindings fell by 8 to 38%, most for a charged vacancy that had held the wall partway through a step. So barriers, and such bindings, hold only for the cell that is named. Other walls of fluorites, and the niobates, hadn't been compared so. In 16 cases VASP's bindings on the same structures differed by 4% on average. Three times as many shaken copies changed none of 15 defects in AlN, HfO₂ and PbTiO₃ by over 1 meV, but shakes can miss a lower form altogether. Only fluorites can have had such starts, and the method says if they did. ", "series": ["The 180° wall on (11-20), the Y wall, in LiNbO₃, on its own relaxed lattice, with a defect at (0, 0, 0) of the non-polar parent's rhombohedral cell, in a supercell of 220 sites, changing the defect"], "lab_check": "No measured barrier or binding energy was found, nor any directly measured wall energy, so those are unchecked. The main method met all three marks on walls' structure, which were set beforehand. Across LiNbO₃'s Y wall Nb's shift changes by 55.5 pm, against an imaged 55 (1% more), and goes from −90% to +90% in 4.8 Å, against 2.6 to 5.2 (arXiv:1807.06525). The Y wall is 11% lower than the X wall, and is the one that real domains favour (as quoted in arXiv:1611.02059).", "frame": "The wall lies in the xy plane, with the domain A above it and B below, and a step moves it upwards, so that B grows. From the non-polar parent, A's cations are shifted against its anions towards +x, and B's towards −x, and at a 90° wall both towards +z as well. A row is a line of atoms along x.", "meanings": "The binding energy is how far the lowest of the wall's places lies below the defect deep in the domain that it prefers. It's about zero or negative for a defect that repels the wall. The highest climb is the largest rise from any place to a later one as the wall passes, where steps beyond those calculated are taken to have the clean barrier.", "binding_energy_eV": {"r²SCAN+rVV10": -0.017, "r²SCAN": -0.019, "PBEsol": -0.015, "LDA": -0.014, "HSE06": -0.022}, "energy_deep_in_B_less_that_deep_in_A_eV": {"r²SCAN+rVV10": 0.0, "r²SCAN": -0.001, "PBEsol": 0.001, "LDA": 0.004, "HSE06": -0.002}, "clean_wall's_barrier_eV": {"r²SCAN+rVV10": 0.212, "r²SCAN": 0.214, "PBEsol": 0.172}, "barrier_of_the_step_through_the_defect_upwards_and_downwards_eV": {"r²SCAN+rVV10": [0.325, 0.325], "r²SCAN": [0.341, 0.34], "PBEsol": [0.277, 0.276], "HSE06": [0.392, 0.391]}, "highest_climb_to_pass_the_defect_upwards_and_downwards_eV": {"r²SCAN+rVV10": [0.449, 0.449], "r²SCAN": [0.464, 0.465], "PBEsol": [0.389, 0.388], "HSE06": [0.525, 0.527]}, "as_the_wall_passes": {"states": ["defect deep in A", "wall 3.9 Å below the defect", "top of band 1", "wall 1.3 Å below the defect", "top of band 2", "wall 1.3 Å above the defect", "top of band 3", "wall 3.8 Å above the defect", "defect deep in B"], "energies_eV": {"r²SCAN+rVV10": [0.0, 0.017, 0.227, 0.124, 0.449, 0.124, 0.227, 0.018, 0.0], "r²SCAN": [0.0, 0.019, 0.219, 0.123, 0.464, 0.124, 0.219, 0.018, -0.001], "PBEsol": [0.0, 0.015, 0.191, 0.112, 0.389, 0.113, 0.193, 0.017, 0.001], "LDA": [0.0, 0.014, 0.195, 0.115, 0.327, 0.115, 0.198, 0.018, 0.004], "HSE06": [0.0, 0.021, 0.212, 0.132, 0.525, 0.134, 0.212, 0.02, -0.002]}}, "in_r²SCAN+rVV10": {"clean_wall_energy_mJ_per_m2": 174, "single_domain": {"lattice_Å": {"a": 5.117, "c": 13.838}, "change_of_polarisation_as_the_wall_passes_by_Berry_phases_µC_per_cm2": 165.4}, "deep_in_A": {"V in place of Nb": {"distances_to_the_nearest_counter_ions_Å": [1.72, 1.72, 1.73, 2.13, 2.14, 2.14], "Bader_charge": 2.35}, "furthest_move_of_a_host_atom": "O, by 0.12 Å"}, "deep_in_B": {"V in place of Nb": {"distances_to_the_nearest_counter_ions_Å": [1.72, 1.72, 1.72, 2.13, 2.14, 2.14], "Bader_charge": 2.35}, "furthest_move_of_a_host_atom": "O, by 0.12 Å"}, "at_the_lowest_of_the_wall's_places": {"V in place of Nb": {"distances_to_the_nearest_counter_ions_Å": [1.71, 1.72, 1.74, 2.12, 2.13, 2.14], "Bader_charge": 2.35}, "furthest_move_of_a_host_atom": "Li, by 0.13 Å"}}, "from_the_last_filled_level_to_the_first_empty_one_on_the_k-mesh_deep_in_A_deep_in_B_and_at_the_lowest_place_eV": {"r²SCAN+rVV10": [3.31, 3.31, 3.21], "HSE06": [4.4, 4.41, 4.3], "with_the_walls_and_no_defect": {"r²SCAN+rVV10": 3.61, "HSE06": 4.6}}, "structure_in_r²SCAN+rVV10": {"about": "The atoms within 3.9 Å of the defect at the lowest of the wall's places, in Å from it.", "atoms": ["V 0.000 0.000 0.000", "O 0.773 1.397 -0.613", "O 0.761 -0.187 1.530", "O 0.763 -1.252 -0.934", "O -1.466 1.240 0.907", "O -1.472 0.154 -1.526", "O -1.471 -1.416 0.635", "Li -0.788 -1.484 -2.446", "Li -2.990 -0.021 0.003", "Li -0.793 -1.455 2.515", "Li -0.788 2.921 0.021", "Li 1.516 1.413 -2.505", "Li 1.511 1.466 2.534", "Li 1.475 -2.954 -0.016", "O 0.785 3.077 1.577", "O 0.793 -2.910 1.884", "O 3.073 1.605 1.014", "O 3.120 0.026 -1.857", "O 0.934 -0.210 -3.506", "O 3.102 -1.672 0.899", "Nb 2.203 -1.460 -2.569", "Nb 2.218 -1.511 2.564", "Nb 2.215 2.989 0.035", "Nb -2.367 1.468 2.509", "Nb -2.406 1.448 -2.485", "Nb -2.375 -2.904 0.027", "Li 3.813 0.022 0.016", "O -1.489 2.979 -1.864", "O -1.461 -3.168 -1.614", "O -1.519 0.136 3.541"]}, "run_times": ["r²SCAN+rVV10 relaxation of the unit cell in our DFT code, with starts or steps proposed by the learned potential PET-MAD, and its Berry phases (10 atoms): 77 s on 8 vCPUs (AMD EPYC).", "r²SCAN+rVV10 relaxations and elastic bands of a clean wall in our DFT code, with starts or steps proposed by the learned potential PET-MAD (110 atoms): 1,343 s on 8 vCPUs (AMD EPYC).", "r²SCAN+rVV10 single points in our DFT code, with a search for lower electronic states, 3 runs (110 to 220 atoms): 279 to 1,309 s each on 16 vCPUs (AMD EPYC).", "r²SCAN+rVV10 relaxations and elastic bands of the clean wall in the defect's cell, in our DFT code, with starts or steps proposed by the learned potential PET-MAD (220 atoms): 1,283 s on 32 vCPUs (AMD EPYC).", "r²SCAN+rVV10 relaxations of the defect with the wall at one place, in our DFT code, with starts or steps proposed by the learned potential PET-MAD, 6 runs (220 atoms): 218 to 449 s each on 16 vCPUs (AMD EPYC, Intel Xeon).", "r²SCAN+rVV10 relaxations in our DFT code, where the defect's forms at the wall's places differed, from each other's: 7 s on 16 vCPUs (Intel Xeon).", "r²SCAN+rVV10 elastic bands of one step of the wall, in our DFT code, with starts or steps proposed by the learned potential PET-MAD, 3 runs (220 atoms): 2,425 to 7,898 s each on 16 vCPUs (AMD EPYC, Intel Xeon).", "r²SCAN relaxation of the unit cell in our DFT code, with starts or steps proposed by the learned potential PET-MAD, and its Berry phases (10 atoms): 94 s on 8 vCPUs (AMD EPYC).", "r²SCAN single points in our DFT code, with a search for lower electronic states, 2 runs (220 atoms): 487 to 1,050 s each on 16 vCPUs (AMD EPYC).", "PBEsol relaxation of the unit cell in our DFT code, with starts or steps proposed by the learned potential PET-MAD, and its Berry phases (10 atoms): 50 s on 8 vCPUs (AMD EPYC).", "PBEsol single points in our DFT code, with a search for lower electronic states, 2 runs (220 atoms): 149 to 315 s each on 16 vCPUs (AMD EPYC).", "LDA relaxation of the unit cell in our DFT code, with starts or steps proposed by the learned potential PET-MAD, and its Berry phases (10 atoms): 43 s on 8 vCPUs (AMD EPYC).", "LDA single points in our DFT code, with a search for lower electronic states, 2 runs (220 atoms): 140 to 894 s each on 16 vCPUs (AMD EPYC, Intel Xeon).", "HSE06 relaxation of the unit cell in our DFT code, with starts or steps proposed by the learned potential PET-MAD (10 atoms): 138 s on 8 vCPUs (AMD EPYC).", "HSE06 single points in our DFT code, with a search for lower electronic states (220 atoms): 99 s on one H200.", "HSE06 single points in our DFT code, with a search for lower electronic states (220 atoms): 155 s on one H100."]}